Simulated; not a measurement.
{"formula": "Sc3Ir4Si4", "space_group": "Immm", "property": "optical response and colour of a metal", "method": {"name": "r²SCAN", "program": "dft", "known_error": "In our tests on 21 metals, its reflectance near 633 nm missed the measured one by 4 percentage points in the median, but by 19 to 28 in copper, TiN and AuAl₂, and in an earlier test by 38 in VN."}, "notes": ["The spectrum is that of independent particles, without local fields or spin–orbit coupling. The free electrons' damping isn't calculated, but taken as 0.1 eV. The transitions between bands are smeared by 0.1 eV, and their lifetimes, which would smooth peaks and dips, are left out.", "A reflectance is a flat surface's at normal incidence, and the colour is that of its mirror reflection in daylight. They and ε are means over polarisations. The film is free-standing and has that mean ε, and the sunlight is AM1.5G. The sphere is far smaller than the wavelength, and a value for a range is a mean over photon energy.", "The lowest plasmon is taken as the first energy at which ε₁ rises through zero with an ε₂ under 2, or under 5 if that zero is sharp. The strongest peak of energy loss can lie far higher. Over 8 eV ε₁ often grazes zero, so the plasmon can be many eV wide, and another zero could have counted. Its energy hasn't been tested against measurement."], "values": {"unscreened_plasma_energy_of_free_electrons_eV": 3.05, "least_unscreened_plasma_energy_over_polarisations_eV": 2.38, "polarisation_of_plasmon_and_onset": "along a", "lowest_plasmon_eV": 20.08, "interband_onset_eV": null, "reflectance_percent": {"450 nm": 46, "550 nm": 45, "633 nm": 47, "650 nm": 47}, "permittivity_at_633_nm": {"ε1": 5.8, "ε2": 17}, "interband_ε2": {"0.5 eV": 34, "0.75 eV": 31, "1 eV": 27, "1.25 eV": 24, "1.5 eV": 21, "2 eV": 17, "3 eV": 14, "5 eV": 9.6}, "colour_CIELAB": {"L*": 73, "a*": 3, "b*": 0, "C*": 3}, "sunlight_absorbed_by_an_opaque_piece_percent": 49, "daylight_through_a_10_nm_film_percent": 28, "width_of_hyperbolic_range_eV": 0.0, "absorption_of_a_small_sphere_in_water_um2_per_um3": {"400 to 700 nm": 13, "700 to 1350 nm": 5.6}, "mean_interband_ε2_from_800_to_2500_nm": 27}, "structure": {"cell": {"a": 3.869, "b": 6.923, "c": 12.854}, "sites": [["Sc", "2a", 0, 0, 0], ["Sc", "4j", 0.5, 0, 0.3756], ["Ir", "8l", 0, 0.3005, 0.3292], ["Si", "4h", 0, 0.1802, 0.5], ["Si", "4i", 0, 0, 0.2219]], "relaxed_in": "r²SCAN", "starting_structure": "a calculated one from the Alexandria database"}, "ground_state": {"method": "r²SCAN", "program": "dft", "energy_above_hull_meV_per_atom": 82, "magnetic_order": "none"}, "notes_on_the_results": {"notes": ["The free electrons' plasma energy is 3.05 eV (3.8 along a, 2.4 along b and 2.8 along c). The plasmon is given for light polarised along a, where the crystal conducts best. That polarisation's ε₁ first rises through zero at 0.87 eV, but with an ε₂ of 26 that is too damped to count as a plasmon. The lowest zero that is sharp, or has little loss, is the plasmon at 20.08 eV.", "For light polarised along a, the ε₂ of the transitions between bands is already over 1 at 0.3 eV, the lowest energy that is looked at, so no onset is given. A clear window, in which it stays under 1 just above the plasmon, is looked for only where the plasmon lies under 5 eV.", "The absorption of a small sphere of it in water has no strong, clear peak between 0.5 and 5 eV, but rises to 43 μm² per μm³ by 5 eV. The sphere's plasmon needs ε₁ near −3.5 and a small ε₂.", "From 3.83 eV to 5.03 eV, ε₁ is negative for one polarisation and positive for another, and that is the widest of several such stretches. But to count as hyperbolic it has to be larger in size than ε₂ in both, and no such range is 0.05 eV wide. Within that stretch it comes nearest at 4.60 eV, where ε is 3.5 + 9.2i along a, 3.5 + 7.6i along b and −1.2 + 9.7i along c."]}, "run_times": {"this_property": ["r²SCAN single point with independent-particle optics (11 atoms, 432 k-points, 149 bands, k·p interpolation between the k-points): 2.2 min on 4 vCPUs (AMD EPYC)."]}}